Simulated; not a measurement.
{"formula": "Rh5Sn2Ge", "space_group": "Pbam", "property": "relaxed structure and formation energy", "method": {"name": "r²SCAN", "program": "dft", "known_error": "On alloys and other crystals with few anions or none in our tests, it missed measured formation enthalpies by 0.05 eV per atom and volumes by 1.5% on average. Its competing phases and elements may have used any of our builds. Put on one zero, their energies agreed within 0.13 meV per atom in nine of ten, but about one magnetic run in fifty ended in another state."}, "notes": ["A learned potential took the relaxation's first steps, and DFT finished it. No distortion of lower symmetry was looked for, except any that an order of spins or orbitals brings, so the crystal may be unstable against one.", "The values with spin–orbit coupling rest on a further run, with no atom moved. All the others leave it out.", "The hull is built from a list of measured and predicted phases of these elements, in the same method. Most of those were relaxed by a learned potential and then loosely by DFT, which in a few left the potential's cell as it was.", "In our tests the cohesive energies of 22 transition metals missed by 0.4 eV per atom on average, and a compound carries its elements' errors in proportion.", "The states at the Fermi level are averaged over about 0.1 eV.", "A label such as Rh1 counts that element's sites, in the structure's order.", "The formation energy is relative to fcc Rh, grey Sn and diamond Ge.", "Our list of phases has no other structure of this formula, so none was compared.", "r²SCAN puts grey tin, the reference for Sn, about 0.1 eV per atom too far below white tin, the metal (against the real difference in Mehl et al., arXiv:2010.07168). So a metal's formation energy can be about 0.1 eV too high for each Sn atom, as our fit to measured intermetallics also finds, with a wide scatter. That changes its energy above the hull only where elemental Sn is a competing phase."], "structure": {"cell": {"a": 5.579, "b": 10.625, "c": 4.13}, "sites": [["Rh", "2a", 0, 0, 0], ["Rh", "4g", 0.107, 0.2729, 0], ["Rh", "4h", 0.1707, 0.5991, 0.5], ["Sn", "4h", 0.1366, 0.8526, 0.5], ["Ge", "2c", 0, 0.5, 0]], "relaxed_in": "r²SCAN", "before_relaxation": {"source": "a calculated one from the Alexandria database", "space_group": "Pbam", "cell": {"a": 5.623, "b": 10.732, "c": 4.169}, "sites": [["Rh", "2a", 0, 0, 0], ["Rh", "4g", 0.1042, 0.271, 0], ["Rh", "4h", 0.1709, 0.5994, 0.5], ["Sn", "4h", 0.1392, 0.8531, 0.5], ["Ge", "2c", 0, 0.5, 0]]}}, "values": {"formation_energy_eV_per_atom": -0.439, "energy_above_hull_meV_per_atom": 0, "cohesive_energy_eV_per_atom": 5.14, "band_gap_eV": 0.0, "states_at_fermi_level_per_eV_per_atom": 0.83, "unenhanced_sommerfeld_coefficient_mJ_per_K2_per_mol_of_atoms": 1.96, "density_g_per_cm3": 11.19, "volume_Å3_per_atom": 15.3, "magnetic_order": "none", "formation_energy_with_spin_orbit_eV_per_atom": -0.435, "band_gap_with_spin_orbit_eV": 0.0, "states_at_fermi_level_with_spin_orbit_per_eV_per_atom": 0.81, "dimensions_of_bonding": 3, "is_polar": false, "nearest_neighbours_Å": {"Rh–Ge": 2.49, "Rh–Sn": 2.65}, "neighbours": {"Rh1": "4 Sn at 2.70 Å, 2 Ge at 2.79 Å and 6 Rh at 2.96 Å", "Rh2": "1 Ge at 2.49 Å, 4 Sn (2 at 2.65 and 2 at 2.81 Å) and 7 Rh at 2.83 to 3.03 Å", "Rh3": "2 Ge at 2.51 Å, 4 Sn at 2.65 to 3.02 Å and 7 Rh at 2.84 to 3.03 Å", "Sn": "10 Rh at 2.65 to 3.02 Å", "Ge": "8 Rh (2 at 2.49, 4 at 2.51 and 2 at 2.79 Å) [cube]"}, "shortest_distances_of_other_pairs_Å": {"Sn–Ge": 3.29, "Sn–Sn": 3.48}, "lowest_mixture_of_other_formulas": [{"formula": "Rh2Ge", "space_group": "Pnma", "share_of_atoms": 0.375, "formation_energy_eV_per_atom": -0.468, "structure_is_from": "the Materials Project"}, {"formula": "Rh2Sn", "space_group": "Pnma", "share_of_atoms": 0.375, "formation_energy_eV_per_atom": -0.373, "structure_is_from": "the Materials Project"}, {"formula": "RhSn", "space_group": "Pnma", "share_of_atoms": 0.25, "formation_energy_eV_per_atom": -0.488, "structure_is_by_analogy": true}], "energy_above_that_mixture_meV_per_atom": -1}, "notes_on_the_results": {"notes": ["The RhSn in the mixture lies 27 meV per atom below a measured form, which is in space group P2_13 (COD 1538742).", "The relaxed crystal is itself among the listed phases, one from Alexandria.", "No lower state came from starting with parallel or opposed spins. The first, coarse run had moments, which died in the relaxation."]}, "run_times": {"relaxation_and_ground_state": ["The learned potential PET-MAD, first guess at the structure, which DFT may not use (16 atoms): 16 s on 4 vCPUs (AMD EPYC).", "r²SCAN single point, 3 runs (16 atoms): from 16 s (140 k-points, light settings) to 23 s (40 k-points, spin-polarised) on 4 vCPUs, summing to 61 s.", "r²SCAN single point, 18 runs: from 9 s (16 atoms, 140 k-points, spin-polarised, light settings) to 76 s (32 atoms, 80 k-points, spin-polarised, light settings) on 16 vCPUs, summing to 5.6 min.", "r²SCAN relaxation, 2 runs (16 atoms, 168 k-points, spin-polarised): 46 s (6 steps) and 47 s (7 steps) on 16 vCPUs.", "r²SCAN single point with band energies (16 atoms, 192 k-points, bands at 183 k-points): 40 s on 16 vCPUs (Intel Xeon).", "r²SCAN single point with density of states (16 atoms, 108 k-points, 864-point k-mesh for the density of states): 20 s on 16 vCPUs (Intel Xeon).", "r²SCAN+SOC single point with density of states (16 atoms, 108 k-points, 864-point k-mesh for the density of states): 52 s on 16 vCPUs (AMD EPYC).", "Together these used 2.5 vCPU-hours."]}}